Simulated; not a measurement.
{"formula": "C4H6NiO6", "space_group": "P2_1/c", "property": "band gap", "method": {"name": "HSE06, without phonons or spin–orbit coupling", "program": "dft", "known_error": "In our tests on 44 magnetic insulators of 3d metals, HSE06 missed the measured gap, mostly an edge of absorption, by 0.7 eV on average, and was usually too wide."}, "notes": ["Excitations within a partly filled d shell can absorb light far below this gap.", "Coordinates of k are in the reciprocal axes of the conventional cell.", "The remaining notes are on the crystal's structure and ground state.", "r²SCAN+U+rVV10 can choose the wrong magnetic order, or give one to a crystal that really has none."], "values": {"band_gap_eV": 5.76, "gap_type": "indirect", "valence_top_at": "zone-boundary point k = (0, 0.5, 0)", "conduction_bottom_at": "zone-boundary point k = (0.5, 0, −0.5)", "least_direct_gap_eV": 5.84, "least_direct_gap_at": "zone-boundary point k = (0.5, 0, −0.5)", "sizes_of_the_largest_moments_within_atomic_spheres_μB": {"Ni": 1.72}}, "structure": {"cell": {"a": 4.978, "b": 6.894, "c": 8.951, "beta": 108.45}, "sites": [["Ni", "2a", 0, 0, 0], ["H", "4e", 0.2088, 0, 0.4163], ["H", "4e", 0.3472, 0.1851, 0.3234], ["H", "4e", 0.4695, 0.198, 0.0668], ["C", "4e", 0.0985, 0.7026, 0.2162], ["C", "4e", 0.1988, 0.1548, 0.3879], ["O", "4e", 0.1984, 0.617, 0.3473], ["O", "4e", 0.239, 0.6739, 0.6691], ["O", "4e", 0.265, 0.2332, 0.0289]], "relaxed_in": "r²SCAN+U+rVV10 (U = 2.4 eV on Ni)", "starting_structure": "a measured one from the Crystallography Open Database"}, "ground_state": {"method": "r²SCAN+U+rVV10", "program": "dft", "energy_above_hull_meV_per_atom": 146, "band_gap_eV": 4.43, "magnetic_order": "antiferromagnetic"}, "notes_on_the_results": {"notes": ["The remaining notes are on the crystal's structure and ground state.", "Its volume ends 10% smaller and its cell's b ends 10% shorter than in the measured structure from which it began. The calculation leaves out thermal and zero-point expansion."]}, "run_times": {"this_property": ["HSE06 single point with band energies (34 atoms, 24 k-points, bands at 4 k-points, spin-polarised): 60 s on 16 vCPUs (AMD EPYC)."]}}